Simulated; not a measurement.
{"formula": "Hg", "space_group": "P6/mmm", "property": "orbital make-up of the electronic states", "method": {"name": "r²SCAN, with Löwdin's projections of the states", "program": "our DFT code", "known_error": "In our tests on 61 crystals, our DFT code and VASP agreed within 0.05 eV on a centre and 1 point on a share nine times in ten, but another choice of orbitals often changes a share by 10 to 60% of itself, and typically moves a centre by 0.1 eV, or by 0.3 for an early metal's d and 0.7 for a metal's p."}, "notes": ["Our DFT code projects the states on free atoms' orbitals, made orthogonal by Löwdin's method, and our own script averages over energy, so counts and shares are approximate.", "A shell's centre is the mean energy of the middle 80% of its filled states, over all its element's atoms, and its marks are the means around their 10% and 90% points. Its count includes its share of the bonds, so a formally empty shell has one too.", "Energies are from the Fermi level, and states are counted down to −17 eV. A shell may have gaps between its marks, so its centre is a mean and needn't be a level. Weight in a distant band can pull a mark far out, and the centre too.", "Densities of states are of both spins, and are converged to about 5%, except beside narrow peaks and in dips. Those at the Fermi level are averaged over about 0.1 eV, so beside a steep edge they take in its tail.", "These states are calculated without spin–orbit coupling, which would split Hg 5d."], "caution": "Some of these results are doubtful; see the notes after them.", "structure": {"cell": {"a": 5.439, "c": 3.169}, "sites": [["Hg", "1a", 0, 0, 0], ["Hg", "2d", "1/3", "2/3", 0.5]], "relaxed_in": "r²SCAN", "starting_structure": "a calculated one from the Materials Project"}, "values": {"filled_shells": {"Hg 5d": {"electrons_per_atom": 10.0, "centre_eV": -6.89, "lower_mark_eV": -7.6, "upper_mark_eV": -6.3}}, "states_at_the_fermi_level_per_eV_per_atom": 0.15, "mean_states_per_eV_per_atom_in_ranges_from_the_fermi_level": {"−1.5 to 0 eV": 0.25, "−0.3 to 0 eV": 0.13, "0 to 0.3 eV": 0.19, "0 to 1.5 eV": 0.31}, "shares_at_the_fermi_level_percent": {"Hg 5d": 1, "the rest": 99}, "states_at_the_fermi_level_per_eV_per_atom_of_its_element": {"Hg 5d": 0.002}}, "ground_state": {"method": "r²SCAN", "program": "our DFT code", "energy_above_hull_meV_per_atom": 0, "magnetic_order": "none"}, "notes_on_the_results": {"notes": ["Within 1.5 eV of the Fermi level the density of states, per eV and atom and averaged over about 0.1 eV, is highest (0.50) at −1.45 eV. Within 1.5 eV of the Fermi level it is lowest (0.12) at −0.30 eV.", "The rest of the states lies in shells that aren't named, such as most elements' outer s, or in no orbital, as between the atoms. At the Fermi level it is so large that the named shells are a poor description. Most metals' empty p shells aren't projected on, so their neighbours' counts and shares take in part of that weight."]}, "run_times": {"this_property": ["Our DFT code, r²SCAN single point with density of states (3 atoms, 704 k-points, 4,116-point k-mesh for the density of states): 12 s on 4 vCPUs (AMD EPYC)."]}}